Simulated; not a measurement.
{"formula": "C24H24CuN6O8S2", "space_group": "P-1", "property": "magnetic ground state among collinear orders", "method": {"name": "r²SCAN+rVV10", "program": "dft", "known_error": "On insulators without a U in our tests, it told rightly whether a magnet has a net moment or is an antiferromagnet in 124 of 135, missed measured ordered moments by 0.4 μB on average, and gave an order to 9 of 22 that really have none. Its competing phases and elements may have used one too. Put on one zero, their energies agreed within 0.13 meV per atom in nine of ten, but about one magnetic run in fifty ended in another state."}, "notes": ["The moments are spins alone, and a site's is that within a sphere whose radius is about 0.4 of its atom's shortest bond.", "r²SCAN binds monovalent Cu in oxides too weakly against divalent Cu and the metal, by about 0.1 eV for each Cu atom in our test against measurement. So it makes Cu₂O unstable against CuO and Cu, though the real one is stable.", "Without a U, the gap in r²SCAN+rVV10 of a compound with moments on an open d shell can be several times too narrow."], "caution": "Some of these results are doubtful; see the notes after them.", "structure": {"cell": {"a": 5.799, "b": 6.892, "c": 15.115, "alpha": 100.84, "beta": 98.94, "gamma": 95.57}, "sites": [["N", "2i", 0.1565, 0.1606, 0.9196], ["N", "2i", 0.1622, 0.8079, 0.5548], ["N", "2i", 0.3588, 0.7727, 0.5342], ["H", "2i", -0.0142, 0.549, 0.4163], ["H", "2i", -0.0147, 0.4064, 0.2521], ["H", "2i", 0.083, 0.2902, 0.9224], ["H", "2i", 0.181, 0.0348, 0.3841], ["H", "2i", 0.1897, 0.8715, 0.2233], ["H", "2i", 0.2506, 0.7237, 0.0335], ["H", "2i", 0.3248, 0.194, 0.955], ["H", "2i", 0.2883, 0.7507, 0.9377], ["H", "2i", 0.2889, 0.3515, 0.7142], ["H", "2i", 0.2865, 0.2176, 0.5484], ["H", "2i", 0.5017, 0.9811, 0.8595], ["H", "2i", 0.5134, 0.8255, 0.6992], ["Cu", "1a", 0, 0, 0], ["C", "2i", 0.0307, 0.0266, 0.3303], ["C", "2i", 0.0363, 0.9369, 0.2409], ["C", "2i", 0.1422, 0.5709, 0.3868], ["C", "2i", 0.1427, 0.4917, 0.2958], ["C", "2i", 0.1577, 0.0688, 0.8272], ["C", "2i", 0.1697, 0.8918, 0.6473], ["C", "2i", 0.3471, 0.6806, 0.4421], ["C", "2i", 0.3476, 0.5237, 0.26], ["C", "2i", 0.3542, 0.9805, 0.8058], ["C", "2i", 0.3612, 0.8932, 0.7165], ["C", "2i", 0.446, 0.373, 0.685], ["C", "2i", 0.4454, 0.2975, 0.5931], ["O", "2i", 0.1894, 0.5575, 0.0944], ["O", "2i", 0.2244, 0.2267, 0.1225], ["O", "2i", 0.2674, 0.8274, 0.9968], ["O", "2i", 0.4208, 0.5458, 0.8746], ["S", "2i", 0.3375, 0.433, 0.1421]], "relaxed_in": "r²SCAN+rVV10", "starting_structure": "a measured one from the Crystallography Open Database"}, "values": {"magnetic_order": "ferromagnetic", "kind_of_order_is_decided_in_this_method": false, "net_moment_μB_per_formula_unit": 1.0, "magnetisation_T": 0.02, "site_moments_μB": {"Cu": 0.64}, "list_of_orders": [{"order": "spins opposed in all of the Cu–Cu pairs at 5.80 Å, none at 6.89 Å and none at 15.12 Å", "energy_meV_per_magnetic_atom": -0.4}, {"order": "spins opposed in all of the Cu–Cu pairs at 5.80 Å, all at 6.89 Å and none at 15.12 Å", "energy_meV_per_magnetic_atom": -0.4}, {"order": "spins opposed in all of the Cu–Cu pairs at 5.80 Å, all at 6.89 Å and all at 15.12 Å", "energy_meV_per_magnetic_atom": -0.4}, {"order": "spins opposed in all of the Cu–Cu pairs at 5.80 Å, none at 6.89 Å and all at 15.12 Å", "energy_meV_per_magnetic_atom": -0.2}, {"order": "parallel spins", "energy_meV_per_magnetic_atom": 0}]}, "ground_state": {"method": "r²SCAN+rVV10", "program": "dft", "energy_above_hull_meV_per_atom": 249}, "notes_on_the_results": {"notes": ["By their coarse meshes of k-points, the list's energies can be several meV off.", "The lowest orders that were compared lie within 1 meV per magnetic atom of each other, so in this method the crystal would order only below about 10 K, if at all, unless other pairs of spins couple more strongly.", "The magnetic order is undecided, since the lowest states are too close to rank with confidence. One of them has opposed spins and no net moment, and the values are for another.", "No state is clearly lower than this one, of those found from nine collinear starts. The list's distances and energies, per Cu, are from rougher runs with fewer k-points, on the structure relaxed from parallel spins. With the full k-points, and relaxed only where that promised a gain, the best other state lies 0.4 meV per Cu lower. That is so slight that parallel spins are shown by convention. The gap depends on the order: in r²SCAN+rVV10 and on the same k-points, another state, with opposed spins and no net moment, has a gap that is 0.09 eV wider. The list leaves out further states, from −0.1 up."]}}